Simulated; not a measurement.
{"formula": "Ba2MnSnO6", "space_group": "Fm-3m", "property": "altermagnetism and spin splitting", "method": {"name": "r²SCAN+U (U = 1.7 eV on Mn)", "program": "dft", "known_error": "Its classing of a given order agreed with a second analysis for all 137 antiferromagnets in our tests, so it is as sure as the calculated order and structure."}, "notes": ["These values belong to the calculated collinear order, which may well not be the real one, and another order would have others.", "The values leave out spin–orbit coupling.", "The remaining notes are on the crystal's structure and ground state.", "In our tests on oxides, the gap in r²SCAN with a U missed measured ones by 0.5 eV on average, and was about as often too wide as too narrow.", "r²SCAN+U can choose the wrong magnetic order, or give one to a crystal that really has none."], "values": {"is_altermagnet": false, "largest_spin_moment_within_a_sphere_μB": 2.66}, "structure": {"cell": {"a": 8.035}, "sites": [["Ba", "8c", 0.25, 0.25, 0.25], ["Mn", "4a", 0, 0, 0], ["Sn", "4b", 0.5, 0.5, 0.5], ["O", "24e", 0.2418, 0, 0]], "relaxed_in": "r²SCAN+U (U = 1.7 eV on Mn)", "starting_structure": "a calculated one from the Alexandria database"}, "ground_state": {"method": "r²SCAN+U", "program": "dft", "energy_above_hull_meV_per_atom": 71, "magnetic_order": "antiferromagnetic"}, "notes_on_the_results": {"notes": ["In the calculated order, spins are opposed in 2/3 of the Mn–Mn pairs at 5.68 Å and in none at 8.03 Å. The real crystal's pattern can be another.", "It isn't an altermagnet, since a translation takes one spin's atoms to the other's, which makes the two spins' bands the same at every k-point. None of the orders that were searched is one."]}}